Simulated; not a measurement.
{"formula": "HfB2O5", "space_group": "P2_1/c", "property": "the elastic constants, and the bulk, shear and Young's moduli", "method": {"name": "small strains, starting from the crystal as relaxed in RPBE", "program": "our DFT code", "run_in": "RPBE", "as_run": ["Our DFT code strained the relaxed crystal, in RPBE."], "in_general": "The cell is strained slightly along each independent direction, its atoms are relaxed, and the elastic constants are read from the stresses, in the ground state's own method and magnetic order. The moduli are Hill's means for a dense polycrystal at 0 K. They say how a perfect crystal gives at first, and nothing of when it yields or breaks. Our DFT code, VASP or ABINIT gives the forces and stresses, and our own scripts fit the constants to them. Outside our DFT code they also relax the atoms, and they correct VASP's stress for its cutoff."}, "notes": ["Our DFT code strained the relaxed crystal, in RPBE."], "values": {"bulk_modulus_in_GPa": 204, "shear_modulus_in_GPa": 125, "Young's_modulus_in_GPa": 312}, "structure": {"cell": {"a": 4.461, "b": 7.01, "c": 9.108, "beta": 90.52}, "sites": [["Hf", "4e", -0.0001, 0.1112, 0.1703], ["B", "4e", 0.4682, 0.0876, 0.668], ["B", "4e", 0.47, 0.7303, 0.5758], ["O", "4e", 0.2112, 0.59, 0.8193], ["O", "4e", 0.2274, 0.5997, 0.5321], ["O", "4e", 0.3098, 0.1542, 0.8095], ["O", "4e", 0.3313, 0.603, 0.1503], ["O", "4e", 0.3522, 0.2231, 0.5567]], "relaxed_in": "RPBE", "starting_structure": "a calculated one from the Materials Project"}, "notes_on_the_results": {"notes": ["Elastic constants in GPa (atoms relaxed under strains of about 1%, x along a and y in the plane of a and b): C₁₁ = 363, C₁₂ = 121, C₁₃ = 88.3, C₂₂ = 403, C₂₃ = 137, C₃₃ = 401, C₄₄ = 138, C₅₅ = 114, C₆₆ = 108, C₁₅ = −24.7, C₂₅ = −0.3, C₃₅ = −24.3, C₄₆ = −9.0.", "A polycrystal, by Hill's mean: bulk modulus 204 GPa, shear modulus 125 GPa, Young's modulus 312 GPa, Poisson's ratio 0.25."]}, "run_times": {"this_calculation": ["Our DFT code, RPBE relaxation in a fixed cell for the elastic constants, 9 runs (32 atoms, 72 k-points): from 10 s (2 steps) to 45 s (6 steps) on 16 vCPUs, summing to 3.4 min."]}}